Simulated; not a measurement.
{"formula": "AgV2(PO4)(P2O7)", "space_group": "C2/c", "property": "Bader charges", "method": {"name": "r²SCAN+U (U = 1 eV on V), with Bader's analysis of the density", "program": "our DFT code", "known_error": "In our tests on over 100 crystals, our DFT code's and VASP's mean charges of an element differed by 0.01 e in the median, and by about 0.3 e at most, in perchlorates, where our DFT code's match a calculation with all the electrons."}, "notes": ["Sites are numbered by element in the order of the structure's list, and are given only where an element's atoms differ by 0.05 e or more.", "A Bader charge is not an oxidation state: in a salt it's usually smaller, and in an alloy it also counts how the atoms share the space.", "Our own script averages the atoms' charges, and gives any maximum of the density on a bond between two like atoms of a non-metal or metalloid to those atoms.", "The remaining notes are on the crystal's structure and ground state.", "In our tests on oxides, the gap in r²SCAN with a U missed measured ones by 0.5 eV on average, and was about as often too wide as too narrow.", "r²SCAN+U can choose the wrong magnetic order, or give one to a crystal that really has none."], "values": {"mean_charges_e": {"Ag": 0.77, "V": 2.06, "P": 3.89, "O": -1.5}, "charges_of_unlike_sites_e": {"O1": -1.61, "O2": -1.51, "O3": -1.48, "O4": -1.46, "O5": -1.5, "O6": -1.51}, "mean_basin_volumes_Å3": {"Ag": 20.6, "V": 8.0, "P": 2.7, "O": 13.9}}, "structure": {"cell": {"a": 11.586, "b": 8.568, "c": 8.765, "beta": 114.37}, "sites": [["Ag", "4c", 0.25, 0.25, 0], ["V", "8f", 0.1249, 0.2389, 0.5406], ["P", "4e", 0, 0.9581, 0.25], ["P", "8f", 0.1121, 0.438, 0.215], ["O", "4e", 0, 0.5155, 0.25], ["O", "8f", 0.0552, 0.3311, 0.0648], ["O", "8f", 0.0702, 0.0551, 0.4064], ["O", "8f", 0.1004, 0.1477, 0.7283], ["O", "8f", 0.1876, 0.4276, 0.6927], ["O", "8f", 0.1878, 0.344, 0.3762]], "relaxed_in": "r²SCAN+U (U = 1 eV on V)", "starting_structure": "a calculated one from the Alexandria database"}, "ground_state": {"method": "r²SCAN+U", "program": "our DFT code", "energy_above_hull_meV_per_atom": 7, "magnetic_order": "ferromagnetic"}, "run_times": {"this_property": ["Our DFT code, r²SCAN+U single point with Bader charges (34 atoms, 144 k-points, spin-polarised): 1.7 min on 16 vCPUs (AMD EPYC)."]}}